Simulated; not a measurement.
{"formula": "CsTlF2", "space_group": "C2/m", "property": "effective masses", "method": {"name": "r²SCAN without spin–orbit coupling or phonons, as the bare bands' conductivity masses, averaged over each edge's carriers at 300 K", "program": "The DFT code and BoltzTraP2 26.3.1", "known_error": "Without spin–orbit coupling, masses in compounds of Tl, Pb, Bi, Po or At can be far off, and in our tests on two lead chalcogenides were about four times the measured ones or more."}, "notes": ["A carrier's mass is the harmonic mean over directions.", "The distance to the next band is the least at one k-point, among the states within 0.1 eV of the edge.", "Spin–orbit coupling on its heavy atoms can change the masses markedly.", "Coordinates of k are in the reciprocal axes of the conventional cell.", "The remaining notes are on the crystal's structure and ground state.", "Without spin–orbit coupling, the gap in r²SCAN of a halide of Tl or Pb is typically about 10% too narrow.", "With spin–orbit coupling a gap in r²SCAN is usually too narrow, so it needn't be nearer the real one than the gap without."], "values": {"electron_mass_mₑ": 0.72, "electron_masses_by_direction_mₑ": {"along b": 0.52, "along a": 0.65, "normal to the ab plane": 1.5}, "electron_density_of_states_mass_mₑ": 1.2, "effective_density_of_conduction_states_at_300_K_per_cm3": 3.4e+19, "conduction_bottom_at": "near k = (0, 0.46, 0)", "distance_to_the_next_conduction_band_eV": 0.62, "hole_mass_mₑ": 1.8, "hole_masses_by_direction_mₑ": {"along b": 0.88, "at 10° from [10−1]": 2.4, "at 29° from the normal to the ab plane": 9.7}, "hole_density_of_states_mass_mₑ": 3.8, "effective_density_of_valence_states_at_300_K_per_cm3": 1.8e+20, "valence_top_at": "near k = (0, 0.46, 0.5)", "distance_to_the_next_valence_band_eV": 0.24}, "structure": {"cell": {"a": 13.175, "b": 5.541, "c": 6.197, "beta": 117.73}, "sites": [["Cs", "4i", 0.1154, 0, 0.3654], ["Tl", "4i", 0.3647, 0, 0.0975], ["F", "4i", 0.1512, 0, 0.8936], ["F", "4i", 0.3549, 0, 0.4654]], "relaxed_in": "r²SCAN", "starting_structure": "a calculated one from the Alexandria database"}, "ground_state": {"method": "r²SCAN", "program": "dft", "energy_above_hull_meV_per_atom": 11, "magnetic_order": "none"}, "run_times": {"this_property": ["r²SCAN single point with band energies, 2 runs (8 atoms, 48 k-points): 5 s (bands at 2 k-points) and 13 s (bands at 78 k-points) on 4 vCPUs.", "r²SCAN single point with band energies, 4 runs (8 atoms, 48 k-points): from 7 s (bands at 255 k-points) to 11 s (bands at 320 k-points) on 16 vCPUs (AMD EPYC), summing to 34 s.", "BoltzTraP2, band interpolation and Boltzmann transport (8 atoms, 4 bands, 565 irreducible k-points): 5 s on 4 vCPUs (Intel Xeon).", "Together these used 11 vCPU-minutes."]}}